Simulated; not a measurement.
{"material": "amorphous Zn₄₀Ga₃₆Al₂₄ oxide", "family": "amorphous oxide semiconductors", "design": {"base": "Zn", "second": "Ga", "second_percent": 36, "third": "Al", "third_percent": 24, "fourth": null, "fourth_percent": 0}, "nominal_atomic_percent": {"Al": 10.43, "Ga": 15.65, "O": 56.52, "Zn": 17.39}, "method": "One cell of this glass, which learned potentials quenched from the melt and DFT then relaxed. One cell's values scatter about the glass's. Springs kept the hot anions from pairing. So fast a quench leaves more disorder than a real glass has, and the composition may really crystallise or unmix. VASP then calculated the cells in r²SCAN+rVV10 at one k-point, without spin. A cell counts as relaxed if no force is over 0.15 eV/Å. A learned potential proposes how the ions follow a strain or a field, and directions in which it slides are pinned. That can leave one cell's modulus a fifth too high. The moduli are Voigt's averages, an upper bound. Neighbours are counted within 1.32 times the cation's usual distance to its three nearest anions, and their means are over the cations. The mean bond length averages each kind of bond's median. The formation energy is from the elements' crystals and molecules, whose runs had their own cutoff and k-meshes, with no correction. The electrons' responses are plain r²SCAN's. The spectrum is of independent electrons on a finer mesh, with the empty bands raised by HSE06's shift. Tauc's line is fitted where α is 30,000 to 200,000 per cm, and no gap is given where it ends well below the cells' lowest transitions. The index is at 633 nm, from ε∞ in a finite field, with that spectrum's dispersion.", "check_against_measurements": {"summary": "Against measurements on dense films and bulk glasses of oxides and oxynitrides, this method's mean error, and its root-mean-square error in a change, were: density 1% low and 5% (45 cases); Young's modulus 18% low and 21% (29 cases); index 1% high and 3% (34 cases); dielectric constant κ 3% low and 37% (76 cases); Tauc gap 13% low and 23% (31 cases, and 1 with no value). Over amorphous materials of all sorts, they were 1% high and 2% for 50 bond lengths, and 1% high and 13% for 53 coordination numbers. No formation energy or thermal conductivity was compared.", "properties": {"density": {"bar": "met", "least_change_taken_as_resolved": "12%"}, "Young's modulus": {"bar": "missed, with an error in a change of 21% (23% among films), against a bar of 11% and 64% for predicting no change", "least_change_taken_as_resolved": "26%"}, "refractive index": {"bar": "missed, with an error in a change of 4.1% among films, against a bar of 3.5% and 19% for predicting no change", "least_change_taken_as_resolved": "7%"}, "dielectric constant κ": {"bar": "missed, with an error in a change of 37% (45% among films), against a bar of 15% and 90% for predicting no change", "least_change_taken_as_resolved": "57%"}, "mean bond length": {"bar": "missed, with an error in a change of 2.7% among films, against a bar of 2% and 22% for predicting no change", "least_change_taken_as_resolved": "4%"}, "mean coordination number": {"bar": "missed, with an error in a change of 13% (15% among films), against a bar of 10% and 69% for predicting no change", "least_change_taken_as_resolved": "17%"}}}, "atoms_in_the_cell": {"Al": 10, "Ga": 16, "O": 56, "Zn": 17}, "density_g_per_cm3": 4.61, "youngs_modulus_gpa": 103.878, "mean_coordination": 4.326, "mean_bond_length_angstrom": 1.899, "formation_energy_ev_per_atom": -2.132, "bulk_modulus_gpa": 99.109, "shear_modulus_gpa": 39.19, "failures": [], "structure_from_the_learned_potential": {"cubic_cell_side_angstrom": 10.708, "positions_angstrom": {"Al": [[8.828, 3.697, 1.904], [1.084, 5.05, 0.995], [0.542, 1.159, 7.385], [7.687, 1.922, 4.348], [2.083, 2.165, 0.962], [2.254, 7.995, 0.297], [7.855, 2.687, 7.596], [3.489, 5.588, 7.199], [8.577, 7.541, 8.914], [6.451, 9.62, 8.686]], "Ga": [[3.115, 8.43, 8.077], [2.444, 2.878, 6.564], [9.608, 0.86, 1.954], [6.875, 9.695, 0.691], [1.37, 10.471, 10.311], [9.305, 4.526, 9.772], [9.295, 0.09, 9.635], [10.678, 5.864, 3.414], [2.923, 10.63, 5.751], [6.303, 6.946, 6.303], [6.275, 4.551, 3.585], [6.045, 10.23, 5.492], [2.515, 7.618, 4.955], [9.942, 8.725, 1.647], [10.045, 7.159, 6.087], [4.92, 6.008, 1.12]], "O": [[2.888, 8.885, 6.336], [6.161, 2.742, 3.908], [6.334, 3.283, 8.227], [5.326, 10.188, 1.584], [5.338, 5.353, 10.138], [4.619, 4.803, 2.596], [8.798, 2.222, 2.942], [4.539, 0.428, 5.105], [10.038, 10.081, 2.988], [8.421, 1.452, 8.664], [2.694, 1.06, 10.428], [8.396, 0.507, 0.585], [3.896, 7.445, 0.517], [0.591, 2.868, 6.843], [5.235, 2.521, 0.034], [8.451, 3.359, 0.225], [10.003, 5.517, 5.14], [0.701, 7.773, 4.908], [3.272, 1.701, 2.275], [0.614, 1.336, 1.441], [1.694, 5.683, 2.795], [1.122, 6.73, 0.325], [6.108, 8.422, 5.202], [2.347, 1.046, 7.082], [7.535, 6.852, 7.64], [10.375, 4.487, 2.024], [8.938, 8.53, 5.474], [8.793, 4.198, 8.004], [4.875, 8.782, 8.379], [2.14, 8.976, 9.505], [3.332, 3.932, 7.778], [3.087, 3.136, 4.887], [2.42, 3.85, 0.824], [2.135, 9.421, 1.354], [0.283, 0.662, 9.061], [10.443, 9.557, 0.105], [9.729, 7.129, 2.484], [6.152, 7.023, 1.964], [8.628, 6.272, 10.215], [0.379, 4.575, 10.003], [2.561, 6.665, 8.228], [2.978, 5.933, 5.558], [8.023, 8.824, 1.854], [10.157, 7.111, 7.944], [8.583, 9.352, 8.659], [8.261, 2.628, 5.865], [10.319, 0.133, 6.358], [6.762, 10.411, 7.13], [3.664, 7.95, 3.601], [6.173, 5.831, 4.841], [5.124, 6.122, 7.469], [1.763, 10.564, 4.397], [7.412, 0.184, 4.415], [6.862, 8.309, 9.984], [7.702, 4.851, 2.515], [6.225, 0.142, 9.92]], "Zn": [[4.545, 0.648, 0.194], [7.998, 6.617, 1.441], [5.257, 7.214, 9.492], [0.829, 6.254, 9.065], [9.823, 3.951, 6.248], [4.303, 3.301, 1.453], [8.662, 10.049, 6.787], [4.641, 3.539, 9.196], [2.913, 4.792, 3.931], [1.902, 0.169, 2.609], [4.025, 8.945, 2.041], [6.762, 5.163, 8.421], [0.089, 9.713, 4.85], [8.185, 9.151, 3.789], [7.135, 2.007, 10.208], [4.322, 1.966, 3.943], [5.486, 7.343, 3.708]]}}, "structure_relaxed_by_dft": {"cubic_cell_side_angstrom": 10.691, "positions_angstrom": {"Al": [[8.84, 3.705, 1.922], [1.098, 5.058, 1.014], [0.542, 1.166, 7.38], [7.678, 1.916, 4.336], [2.075, 2.186, 0.937], [2.252, 7.993, 0.285], [7.822, 2.677, 7.586], [3.49, 5.574, 7.201], [8.563, 7.53, 8.912], [6.458, 9.602, 8.66]], "Ga": [[3.116, 8.416, 8.059], [2.445, 2.871, 6.561], [9.589, 0.866, 1.95], [6.848, 9.672, 0.688], [1.362, 10.469, 10.298], [9.303, 4.506, 9.765], [9.275, 0.084, 9.619], [10.691, 5.899, 3.44], [2.899, 10.599, 5.741], [6.292, 6.949, 6.304], [6.27, 4.536, 3.591], [6.034, 10.221, 5.473], [2.501, 7.584, 4.927], [9.929, 8.711, 1.639], [10.005, 7.137, 6.091], [4.909, 6.003, 1.12]], "O": [[2.848, 8.849, 6.314], [6.147, 2.72, 3.895], [6.299, 3.281, 8.188], [5.312, 10.199, 1.59], [5.346, 5.329, 10.129], [4.621, 4.795, 2.597], [8.794, 2.229, 2.951], [4.516, 0.415, 5.086], [10.037, 10.068, 2.975], [8.4, 1.457, 8.662], [2.696, 1.081, 10.392], [8.367, 0.502, 0.587], [3.895, 7.441, 0.49], [0.588, 2.874, 6.846], [5.246, 2.513, 0.048], [8.457, 3.344, 0.25], [9.951, 5.496, 5.141], [0.677, 7.7, 4.85], [3.247, 1.712, 2.262], [0.609, 1.337, 1.4], [1.723, 5.701, 2.794], [1.116, 6.732, 0.337], [6.124, 8.412, 5.176], [2.343, 1.035, 7.083], [7.55, 6.838, 7.618], [10.385, 4.488, 2.043], [8.938, 8.539, 5.46], [8.768, 4.184, 8.0], [4.887, 8.771, 8.323], [2.149, 8.979, 9.485], [3.335, 3.922, 7.782], [3.078, 3.112, 4.874], [2.443, 3.872, 0.824], [2.126, 9.415, 1.347], [0.277, 0.678, 9.05], [10.413, 9.522, 0.077], [9.712, 7.111, 2.468], [6.139, 7.033, 1.959], [8.617, 6.255, 10.201], [0.401, 4.557, 10.001], [2.564, 6.645, 8.235], [2.972, 5.906, 5.56], [8.009, 8.813, 1.848], [10.148, 7.114, 7.949], [8.54, 9.338, 8.636], [8.237, 2.614, 5.858], [10.315, 0.135, 6.347], [6.75, 10.425, 7.113], [3.661, 7.941, 3.587], [6.144, 5.806, 4.859], [5.117, 6.126, 7.484], [1.739, 10.533, 4.385], [7.405, 0.181, 4.387], [6.851, 8.28, 9.964], [7.698, 4.849, 2.52], [6.2, 0.131, 9.894]], "Zn": [[4.528, 0.644, 0.164], [7.984, 6.601, 1.445], [5.241, 7.199, 9.47], [0.831, 6.24, 9.061], [9.8, 3.937, 6.244], [4.316, 3.287, 1.464], [8.646, 10.068, 6.768], [4.637, 3.538, 9.196], [2.916, 4.765, 3.922], [1.887, 0.184, 2.604], [4.021, 8.953, 2.045], [6.768, 5.151, 8.407], [0.065, 9.673, 4.836], [8.152, 9.117, 3.774], [7.133, 1.992, 10.226], [4.313, 1.944, 3.924], [5.472, 7.311, 3.709]]}}, "run_times": ["melt and quench on the learned potential PET-MAD-S 1.6 (with VASP's single points, to correct its pressure), 6 runs (99 to 101 atoms): 2,902 to 4,891 s each on 16 vCPUs (AMD EPYC, Intel Xeon).", "r²SCAN+rVV10 relaxation in VASP, 6 runs (99 to 101 atoms): 536 to 1,684 s each on 16 vCPUs (AMD EPYC, Intel Xeon).", "r²SCAN response to a field in VASP, 4 runs (99 to 101 atoms): 1,951 to 2,437 s each on 16 vCPUs (AMD EPYC).", "r²SCAN+rVV10 force constants in VASP, 4 runs (99 to 101 atoms): 1,089 to 1,600 s each on 16 vCPUs (AMD EPYC, Intel Xeon).", "r²SCAN+rVV10 elastic constants in VASP, 6 runs (99 to 101 atoms): 1,685 to 3,223 s each on 16 vCPUs (AMD EPYC, Intel Xeon).", "HSE06 levels in VASP, 4 runs (99 to 101 atoms): 238 to 378 s each on 16 vCPUs (AMD EPYC).", "r²SCAN optical spectrum in VASP, 4 runs (99 to 101 atoms): 1,445 to 2,425 s each on 16 vCPUs (AMD EPYC)."]}